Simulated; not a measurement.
{"formula": "SrZrP2", "space_group": "R-3m", "property": "surface energy and work function", "of": {"face": "(0 0 0 1)", "termination": "half a plane of Sr, with P at 1.99 Å beneath it as cut"}, "method": {"name": "r²SCAN on a slab", "program": "dft", "known_error": "In our r²SCAN tests, work functions were 0.2 eV too low on average and up to 0.7 (37 faces of 16 crystals), and five elements' mean surface energies within 21% of measurement; compounds' are untested."}, "notes": ["Those differ slightly, which adds to the error of any difference between the runs, and can by itself fail a check.", "The surface stress is rough: in our test on one face of a metal, it went from 0.8 to 1.9 N/m with the mesh and the thickness.", "The cut leaves half of one plane on each side, and a face that ends in a whole plane can have very different values.", "The cut breaks 22.4 Sr–P (3.02 Å) bonds per nm², for the two new faces together.", "The slab is bare and stoichiometric. A learned potential (PET-OMat) chose its cut and starting positions, from which r²SCAN relaxed it. A reconstruction may have been missed, and no other thickness was tried."], "values": {"surface_energy_J_per_m2": 1.36, "work_function_eV": 1.72, "tensile_surface_stress_averaged_over_directions_N_per_m": 0.3, "outer_atoms_move_out_from_slab_middle_A": {"Sr": -0.33}}, "structure": {"cell": {"a": 3.936, "c": 20.681}, "sites": [["Sr", "3a", 0, 0, 0], ["Zr", "3b", 0, 0, 0.5], ["P", "6c", 0, 0, 0.2369]], "relaxed_in": "r²SCAN", "starting_structure": "a calculated one, made by putting other elements into a structure from the Materials Project or the Crystallography Open Database and relaxing it with the learned potential PET-OMat", "slab": {"atoms": 16, "thickness_A": 13.8, "surface_cell": {"a": 3.94, "b": 6.82, "gamma": 90.0}}}, "ground_state": {"method": "r²SCAN", "program": "dft", "energy_above_hull_meV_per_atom": 0, "magnetic_order": "none"}, "run_times": {"this_property": ["The learned potential PET-OMat, first guess at the structure, which DFT may not use (4 atoms): 8 s on 4 vCPUs (Intel Xeon).", "The learned potential PET-OMat, screening and relaxations of candidate slabs, 3 runs (at most 112 atoms): from 32 s (1 face) to 2.8 min (13 faces) on 16 vCPUs (AMD EPYC), summing to 4.6 min.", "r²SCAN relaxation in a fixed cell (20 atoms, 50 k-points, cell with vacuum, 4 steps): 75 s on 4 vCPUs (Intel Xeon Platinum 8488C).", "r²SCAN single point, 2 runs: 23 s (4 atoms, 2,254 k-points) and 62 s (20 atoms, 98 k-points, cell with vacuum) on 4 vCPUs.", "r²SCAN relaxation in a fixed cell, 3 runs (cell with vacuum): from 29 s (16 atoms, 60 k-points, 5 steps) to 1.8 min (40 atoms, 25 k-points, 7 steps) on 16 vCPUs, summing to 2.8 min.", "r²SCAN single point, 4 runs: from 29 s (8 atoms, 1,120 k-points) to 47 s (40 atoms, 56 k-points, cell with vacuum) on 16 vCPUs, summing to 2.5 min.", "r²SCAN single point (16 atoms, 112 k-points, cell with vacuum): 17 s on 16 vCPUs (AMD EPYC).", "Together these used 2.9 vCPU-hours.", "These runs were for 4 cuts of its faces together."]}}